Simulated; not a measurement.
{"formula": "Tl2AgCuF8", "space_group": "P-1", "property": "magnetic ground state among collinear orders", "method": {"name": "r²SCAN", "program": "dft", "known_error": "On oxides and halides that come out as metals without a U in our tests, it told rightly whether a magnet has a net moment or is an antiferromagnet in 25 of 44, and gave moments to 32 of 38 that have no magnetic order. Its competing phases and elements may have used any of our builds. Put on one zero, their energies agreed within 0.13 meV per atom in nine of ten, but about one magnetic run in fifty ended in another state."}, "notes": ["The moments are spins alone, and a site's is that within a sphere whose radius is about 0.4 of its atom's shortest bond.", "A label such as F2 counts that element's sites, in the structure's order.", "The values with spin–orbit coupling rest on a further run, with no atom moved and the spins started along c. All the others leave it out.", "Without a U, r²SCAN can turn an insulating oxide or halide with moments into a metal.", "r²SCAN can give a metal moments that are too large, or that the real one lacks, and can choose the wrong order."], "caution": "Some of these results are doubtful; see the notes after them.", "values": {"magnetic_order": "antiferromagnetic", "kind_of_order_is_decided_in_this_method": false, "net_moment_μB_per_formula_unit": 0.0, "site_moments_μB": {"Cu": [0.69, -0.69], "F2": [0.05, -0.05], "F3": [0.05, -0.05]}, "with_spin_orbit": {"sizes_of_spin_moments_μB": {"Cu": 0.69}}, "without_it_on_the_same_k_points": {"sizes_of_spin_moments_μB": {"Cu": 0.7}}, "list_of_orders": [{"order": "the ground state's order (spins opposed in all of the Cu–Cu pairs at 4.19 Å, all at 5.43 Å and all at 7.58 Å)", "energy_meV_per_magnetic_atom": -2.0}, {"order": "spins opposed in all of the Cu–Cu pairs at 4.19 Å, all at 5.43 Å and none at 7.58 Å", "energy_meV_per_magnetic_atom": -0.8}, {"order": "spins opposed in all of the Cu–Cu pairs at 4.19 Å, none at 5.43 Å and all at 7.58 Å", "energy_meV_per_magnetic_atom": -0.6}, {"order": "spins opposed in all of the Cu–Cu pairs at 4.19 Å, none at 5.43 Å and none at 7.58 Å", "energy_meV_per_magnetic_atom": -0.6}, {"order": "parallel spins", "energy_meV_per_magnetic_atom": 0}]}, "structure": {"cell": {"a": 4.192, "b": 5.426, "c": 7.575, "alpha": 87.64, "beta": 88.08, "gamma": 86.74}, "sites": [["Tl", "2i", 0.4325, 0.495, 0.2516], ["Ag", "1a", 0, 0, 0], ["Cu", "1b", 0, 0, 0.5], ["F", "2i", 0.0829, 0.3478, 0.7461], ["F", "2i", 0.1437, 0.147, 0.2872], ["F", "2i", 0.3542, 0.747, 0.4999], ["F", "2i", 0.438, 0.7341, 0.9885]], "relaxed_in": "r²SCAN", "starting_structure": "a calculated one from the Alexandria database"}, "ground_state": {"method": "r²SCAN", "program": "dft", "energy_above_hull_meV_per_atom": 70}, "notes_on_the_results": {"notes": ["By their coarse meshes of k-points, the list's energies can be several meV off.", "The magnetic order is undecided, since the lowest states are too close to rank with confidence. One of them has a net moment of 0.8 μB per formula unit, and the values are for another. Spins are opposed in all of the Cu–Cu pairs at 4.19 Å and in all at 5.43 Å. The spins form alternating (111) layers, 3.2 Å apart.", "This is the lowest state found from 13 collinear starts. The list's distances and energies, per Cu, are from rougher runs with fewer k-points, on the structure relaxed from parallel spins. With the full k-points, and relaxed only where that promised a gain, this state lies 1.8 meV per Cu below parallel spins. Relaxing this order promised next to no gain, so its structure is the one to which the parallel start relaxed. The list leaves out further states, from +0.4 up."]}}